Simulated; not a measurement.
{"formula": "Cu3SnSeS3", "space_group": "Cm", "property": "plasma frequency and Fermi velocity", "method": {"name": "r²SCAN", "program": "The DFT code and BoltzTraP2 26.3.1", "known_error": "In our tests on 28 metals, its plasma frequencies missed the measured ones by 13% in the median and were mostly too high, most of all in the magnets Fe and FeSn, at 1.7 and 2.6 times the measured."}, "notes": ["BoltzTraP2 interpolated the bands from 398 irreducible k-points. The sums over the Fermi surface are at 300 K, without spin–orbit coupling. The plasma frequency is Drude's, unscreened. All electrons are taken to have one mean free path λ, which isn't calculated. Correlations that make electrons heavier are left out."], "values": {"plasma_frequency_eV": 2.89, "rms_fermi_velocity_1e5_m_per_s": 3.58, "resistivity_times_mean_free_path_1e-16_ohm_m2": 22.4, "lowest_plasma_frequency_eV": 2.82, "highest_plasma_frequency_eV": 2.97, "resistivity_times_mean_free_path_along_best_axis_1e-16_ohm_m2": 21.4, "resistivity_times_mean_free_path_along_worst_axis_1e-16_ohm_m2": 23.3}, "structure": {"cell": {"a": 7.667, "b": 7.62, "c": 6.67, "beta": 125.04}, "sites": [["Cu", "2a", 0, 0, 0], ["Cu", "4b", -0.0004, 0.2628, 0.5228], ["Sn", "2a", 0.4893, 0, 0.0095], ["Se", "2a", 0.8959, 0, 0.279], ["S", "2a", 0.3612, 0, 0.2718], ["S", "4b", 0.3633, 0.262, 0.7484]], "relaxed_in": "r²SCAN", "starting_structure": "a calculated one from the Open Quantum Materials Database"}, "ground_state": {"method": "r²SCAN", "program": "dft", "energy_above_hull_meV_per_atom": 3, "magnetic_order": "none"}, "notes_on_the_results": {"notes": ["The plasma frequency is 2.97 eV along b, 2.87 at 8° from c and 2.82 at 8° from the normal to the bc plane, with a root mean square of 2.89. On their own k-mesh, these sums have 0.49 states per eV and atom at the Fermi level.", "The resistivity times λ is 21.4 × 10⁻¹⁶ Ω m² along b, 22.5 at 2° from c and 23.3 at 2° from the normal to the bc plane, with a harmonic mean of 22.4."]}, "run_times": {"this_property": ["r²SCAN single point with band energies, 3 runs (8 atoms, 288 k-points): from 13 s (bands at 130 k-points) to 27 s (bands at 398 k-points) on 16 vCPUs (AMD EPYC), summing to 58 s.", "BoltzTraP2, band interpolation and Boltzmann transport, 2 runs (8 atoms): 3 s (3 bands, 130 irreducible k-points) and 3 s (4 bands, 398 irreducible k-points) on 4 vCPUs (AMD EPYC).", "Together these used 16 vCPU-minutes."]}}